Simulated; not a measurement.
{"formula": "MgHgS2", "space_group": "Pna2_1", "property": "Bader charges", "method": {"name": "r²SCAN, with Bader's analysis of the density", "program": "our DFT code", "known_error": "In our tests on over 100 crystals, our DFT code's and VASP's mean charges of an element differed by 0.01 e in the median, and by about 0.3 e at most, in perchlorates, where our DFT code's match a calculation with all the electrons."}, "notes": ["A Bader charge is not an oxidation state: in a salt it's usually smaller, and in an alloy it also counts how the atoms share the space.", "Our own script averages the atoms' charges, and gives any maximum of the density on a bond between two like atoms of a non-metal or metalloid to those atoms.", "The values leave out spin–orbit coupling.", "The remaining notes are on the crystal's structure and ground state.", "The gap in r²SCAN is typically 20 to 30% too narrow, by our tests."], "structure": {"cell": {"a": 7.107, "b": 8.167, "c": 6.687}, "sites": [["Mg", "4a", 0.0837, 0.1247, 0], ["Hg", "4a", 0.0874, 0.624, 0.0017], ["S", "4a", 0.0745, 0.1175, 0.3661], ["S", "4a", 0.0894, 0.6334, 0.3859]], "relaxed_in": "r²SCAN", "starting_structure": "a calculated one from the Alexandria database"}, "values": {"mean_charges_e": {"Mg": 1.68, "Hg": 0.6, "S": -1.14}, "mean_basin_volumes_Å3": {"Mg": 6.4, "Hg": 25.0, "S": 32.8}}, "ground_state": {"method": "r²SCAN", "program": "our DFT code", "energy_above_hull_meV_per_atom": 35, "magnetic_order": "none"}, "run_times": {"this_property": ["Our DFT code, r²SCAN single point with Bader charges (16 atoms, 96 k-points): 32 s on 4 vCPUs (AMD EPYC)."]}}